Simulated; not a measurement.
{"formula": "Eu2(CO3)2(C2O4)·2H2O", "space_group": "Amm2", "property": "a calculation that gave no result", "of": {"calculation": "the electrons' response", "settings": {"functional": "hse06"}}, "method": {"name": "the electrons' response in HSE06, for the crystal as relaxed in r²SCAN", "program": "dft"}, "notes": ["The remaining notes are on the crystal's structure and ground state.", "r²SCAN puts Eu's filled 4f levels too high, which narrows the gap of a compound of divalent Eu or closes it, and its volume can be 5% too small. It also binds trivalent Eu too weakly, by about 0.6 eV for each Eu atom beyond its usual error, in our test against measurement.", "Beside the open 4f shell of trivalent Ce, Eu or Yb, the gap in r²SCAN usually opens at the 4f levels, and was 4 to 8 times too narrow in our tests on five oxides.", "r²SCAN can choose the wrong magnetic order, or give one to a crystal that really has none."], "caution": "The crystal's structure or ground state is in some doubt; see the notes after the results.", "structure": {"cell": {"a": 4.841, "b": 15.294, "c": 7.972}, "sites": [["Eu", "4d", 0, 0.2078, 0], ["H", "4d", 0, 0.0977, 0.4013], ["H", "4d", 0, 0.0975, 0.6038], ["C", "2a", 0, 0, 0.101], ["C", "2a", 0, 0, 0.9054], ["C", "4e", 0.5, 0.2289, 0.1906], ["O", "4d", 0, 0.0732, 0.1717], ["O", "4d", 0, 0.0731, 0.8341], ["O", "4d", 0, 0.1333, 0.5028], ["O", "4e", 0.5, 0.1872, 0.0493], ["O", "8f", 0.2665, 0.2492, 0.2525]], "relaxed_in": "r²SCAN", "starting_structure": "a measured one from the Crystallography Open Database"}, "ground_state": {"method": "r²SCAN", "program": "dft", "energy_above_hull_meV_per_atom": 15, "magnetic_order": "ferrimagnetic"}, "notes_on_the_results": {"notes": ["The electrons, or their response, did not reach self-consistency.", "The remaining notes are on the crystal's structure and ground state.", "Its Eu has a moment of about 6 μB, which marks it as trivalent, or nearly so. The real trivalent ion has no moment in its ground state, since its orbital moment, which is left out here, cancels its spin. r²SCAN also puts its one empty majority-spin 4f level at or just above the Fermi level, which closes any real gap or makes it far too narrow.", "Its opposed Eu moments are equal, as in an antiferromagnet, and it counts as ferrimagnetic only because the cell that was calculated lacks the symmetry that relates their sites in the structure that is given.", "In its magnetic order, a distortion shifts atoms by up to 0.10 Å, which is averaged out in the structure that is given."]}, "run_times": {"this_calculation": ["HSE06 single point, with its SCF unconverged (44 atoms, 16 k-points, spin-polarised): 2.8 min on 16 vCPUs (AMD EPYC).", "HSE06 single point (44 atoms, 16 k-points, spin-polarised): 92 min on 16 vCPUs (AMD EPYC).", "HSE06 DFPT permittivity and Born charges with their ground state, with its SCF unconverged (44 atoms, 16 k-points, spin-polarised): 2.1 min on 32 vCPUs (AMD EPYC).", "HSE06 DFPT permittivity and Born charges with their ground state, stopped by an error (44 atoms, 16 k-points, spin-polarised): 43 min on 32 vCPUs (AMD EPYC).", "Together these used 49 vCPU-hours."]}}